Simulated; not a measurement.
{"material": "amorphous SiO₂/largely crystalline HfO₂ with an oxide layer of 75% Ti and 25% Yb", "family": "dipole layers between amorphous silica and largely crystalline hafnia", "design": {"dopant": "Ti", "codopant": "Yb", "share": 25}, "added_cations_1e14_per_cm2": {"Ti": 5.44, "Yb": 1.81}, "method": "Learned potentials made this structure. NEP89 quenched the two films, and PET-MAD relaxed them, and then, with every mass set to 25 u, melted the middle of the stack at 5000 K, held it at 3200 K for 4.5 ps, cooled it to 1400 K in 9 ps and then to 100 K, and relaxed it. r²SCAN in VASP at 420 eV (PAW, Γ point, dipole correction) then relaxed it for up to 12 steps, towards 0.12 eV/Å. Atoms tagged 0 stayed where the potentials put them, and those tagged 2 moved as one body. A threshold shift is the vacuum step of a blank, which is the same stack with a layer of HfO₂, less this stack's. The learned potential is poor for open 4f shells, so it melted Lu in place of Yb, and only the DFT relaxation tells the two apart. There Yb is trivalent, with its 4f electrons held in the core, so their levels are left out of the gap. Our DFT code has no PAW file of Eu, Gd or Yb with 4f in the core, so VASP calculated these cells. The undoped ones are our DFT code's.", "check_against_measurements": "This method missed its check: for six elements, differences between mean shifts were 0.32 V off, where 0.25 was allowed and predicting no change gives 0.44. That supports a large change's direction, and not its size. The other quantities are unchecked. Measured with Ti alone, in other stacks: about +0.25 V for 1 nm of its oxide (Maeng et al., Applied Physics Letters 96, 082905, 2010). No measured shift was compared for Yb.", "limits": "There is no silicon channel, gate metal or fixed charge, and the layer was put at the interface by hand. The potentials have no explicit long-range electrostatics. PET-MAD's energies favour large dipoles more than r²SCAN's do, so it probably exaggerates differences between layers. The slab's free faces can set its gap. The melt's height is fixed by an assumed volume for each oxide, which the added thickness mostly repeats.", "note": "This is one small glass. Its step scatters from glass to glass by 0.6 to 1.2 V, depending on the layer, so only the mean of many is a prediction. A state's shares are of its weight inside VASP's PAW spheres, and another division would give other shares.", "zero_of_the_shifts": "The blank only adds HfO₂ to HfO₂, which should shift nothing, yet its vacuum step lies 0.26 ± 0.05 V from that of the stack with no layer, for an unknown cause. So the zero of these shifts is unsure by about that much, and those from the blank were mostly more negative than the measured ones. This layer's mean shift is negative from the blank and positive from the stack with no layer, so the calculation doesn't show which way it moves a threshold.", "threshold_shift_of_all_cells_V": {"mean": -0.087, "standard_error": 0.07, "cells": 126, "mean_from_the_stack_with_no_layer": 0.182}, "r2SCAN": {"vacuum_step_hafnia_less_silica_eV": -1.119, "slab_gap_eV": 2.726, "highest_filled_state_shares": {"O": 0.93, "Si": 0.0, "Hf": 0.05, "Ti": 0.01, "Yb": 0.0}, "lowest_empty_state_shares": {"O": 0.1, "Si": 0.01, "Hf": 0.0, "Ti": 0.88, "Yb": 0.01}, "threshold_shift_V": -0.805, "largest_force_left_eV_per_angstrom": 0.269, "dopants": {"Ti": {"effective_coordination_number": 4.71, "oxygen_bond_angstrom": 1.914, "share_of_its_oxygens_on_Si": 0.27, "share_of_its_oxygens_on_Hf": 0.69}, "Yb": {"effective_coordination_number": 3.98, "oxygen_bond_angstrom": 2.142, "share_of_its_oxygens_on_Si": 0.5, "share_of_its_oxygens_on_Hf": 0.75}}, "Si_O_Si_bridges": 41, "oxygens_on_one_Si": 14, "O_O_bonds": 0}, "structure_from_the_learned_potentials": {"cell_angstrom": [10.5, 10.5, 29.0], "elements": "O O O O O Si O Si O O O O Si O Si O Si O Si O O O O Si O Si Si Si O Si O O O Si O Si Si O Si Si O O Si O O Si O Si O O O O O O O Si Si O O O O Si O O O O O O Si O O Si O O O O Hf O Hf Hf Hf Hf O O O O O O O Hf O O O O O O Hf O Hf Hf O O O O O O Hf O O O O Hf O Hf O O O Hf O Hf O O O O Hf O O O O O Hf Hf Hf O O Hf Hf O O Hf O Hf Hf Hf O O O O Ti O O O Ti O O Ti O O Ti O O Ti Yb O Ti O Yb", "tags": "11101000101010011001111111101001000111111101001000110011101000000100001011211122222121222121112122121111212211212121222222112212221211111211211211111111111111111111111", "positions_angstrom": [[4.46, 1.459, 10.613], [2.646, 7.669, 9.922], [6.085, 5.676, 11.332], [7.817, 4.798, 8.064], [1.378, 5.559, 10.543], [1.522, 1.25, 6.313], [5.402, 3.393, 7.807], [4.64, 0.647, 6.444], [5.911, 0.007, 12.704], [2.52, 8.545, 5.493], [4.204, 4.482, 9.88], [1.077, 5.396, 6.794], [4.557, 0.25, 9.516], [9.558, 6.74, 8.025], [8.636, 4.002, 6.907], [9.245, 1.353, 9.519], [2.282, 6.732, 11.182], [3.071, 0.876, 6.199], [10.462, 2.067, 8.666], [2.183, 10.081, 13.258], [1.068, 1.963, 13.657], [7.842, 6.868, 9.968], [2.271, 0.84, 15.678], [0.336, 4.337, 10.617], [7.012, 2.03, 11.291], [1.877, 8.541, 13.677], [2.332, 0.981, 14.058], [1.106, 8.886, 6.21], [8.397, 6.094, 12.551], [4.436, 5.568, 5.812], [0.708, 10.421, 5.75], [0.744, 3.006, 9.781], [4.964, 9.688, 5.81], [10.241, 6.297, 6.605], [1.336, 2.779, 5.707], [6.557, 9.621, 11.483], [4.678, 4.942, 11.358], [8.03, 10.165, 11.084], [5.586, 1.486, 16.159], [8.434, 1.242, 10.965], [3.55, 5.976, 11.9], [9.446, 4.882, 10.019], [2.011, 4.146, 6.34], [9.481, 1.634, 12.129], [1.316, 8.785, 7.837], [4.153, 4.334, 8.291], [3.697, 1.744, 13.495], [5.995, 3.208, 6.282], [0.04, 7.7, 5.827], [4.352, 5.691, 7.432], [0.472, 8.499, 14.459], [3.49, 8.719, 17.426], [7.597, 3.036, 6.177], [9.241, 5.176, 5.938], [3.042, 10.187, 9.415], [10.258, 2.686, 13.078], [7.318, 6.68, 11.497], [9.753, 3.099, 7.648], [6.777, 8.119, 12.099], [5.626, 4.54, 5.418], [3.855, 8.33, 7.732], [4.02, 8.399, 6.102], [4.667, 7.1, 5.366], [5.421, 1.825, 5.678], [1.115, 1.322, 7.858], [5.584, 9.661, 10.175], [2.792, 3.655, 7.693], [5.012, 0.698, 8.028], [2.661, 8.774, 8.754], [3.067, 4.83, 5.298], [4.81, 3.719, 12.428], [8.626, 5.834, 8.993], [4.569, 6.195, 17.826], [6.783, 1.862, 15.161], [2.211, 2.03, 23.701], [10.376, 5.891, 14.988], [10.002, 7.729, 15.948], [3.488, 0.632, 18.331], [7.46, 8.427, 23.274], [2.209, 5.841, 22.179], [0.46, 8.428, 23.277], [0.461, 3.177, 23.276], [7.461, 6.954, 21.886], [9.399, 8.598, 19.286], [0.46, 9.679, 21.692], [9.279, 0.794, 19.953], [0.461, 1.706, 21.886], [5.711, 7.282, 23.7], [0.461, 4.429, 21.694], [8.157, 3.07, 16.107], [9.208, 9.721, 23.647], [2.326, 6.329, 19.952], [1.073, 3.642, 18.224], [9.252, 3.341, 14.186], [9.209, 2.03, 23.7], [5.913, 1.477, 17.772], [3.961, 8.427, 23.277], [7.459, 1.704, 21.886], [5.178, 9.884, 18.122], [5.71, 5.841, 22.178], [7.392, 6.64, 18.232], [2.197, 1.926, 20.234], [0.771, 0.98, 18.134], [4.346, 2.497, 15.972], [2.21, 7.28, 23.702], [2.159, 6.334, 16.392], [5.709, 0.592, 22.176], [9.21, 7.28, 23.702], [5.603, 0.632, 20.049], [1.63, 8.874, 19.414], [3.958, 4.427, 21.695], [0.437, 7.188, 19.539], [7.46, 9.678, 21.69], [4.202, 2.237, 19.717], [3.958, 9.677, 21.693], [7.306, 9.803, 18.599], [2.208, 9.722, 23.65], [2.209, 0.592, 22.177], [0.46, 6.955, 21.887], [9.21, 0.592, 22.175], [5.71, 2.031, 23.701], [5.709, 4.473, 23.652], [8.626, 9.341, 16.225], [9.083, 6.121, 20.113], [7.46, 3.176, 23.277], [3.96, 1.705, 21.887], [5.761, 5.851, 20.124], [3.96, 6.953, 21.89], [7.458, 4.428, 21.693], [2.207, 4.472, 23.653], [7.479, 4.74, 19.425], [9.21, 5.841, 22.177], [7.49, 7.999, 19.672], [0.048, 6.527, 17.696], [6.144, 3.152, 19.83], [9.41, 10.227, 17.945], [2.436, 2.339, 17.136], [9.21, 4.47, 23.65], [0.495, 9.171, 17.092], [7.384, 1.618, 19.316], [5.71, 9.722, 23.65], [0.308, 2.342, 19.636], [6.438, 5.974, 16.447], [3.96, 3.176, 23.278], [8.84, 3.253, 19.576], [0.214, 3.977, 12.192], [8.516, 1.532, 17.481], [7.294, 4.684, 15.025], [2.03, 9.76, 17.972], [8.072, 7.022, 15.234], [3.155, 8.02, 14.536], [5.39, 10.365, 16.029], [8.799, 5.42, 14.21], [7.061, 4.172, 17.479], [1.641, 7.646, 12.326], [3.658, 7.149, 16.089], [9.7, 4.127, 16.642], [3.669, 3.371, 18.297], [0.787, 4.905, 16.774], [4.702, 5.63, 15.32], [2.001, 3.77, 15.748], [4.235, 6.721, 19.442], [6.87, 9.075, 15.058], [5.74, 7.89, 16.265], [5.299, 1.786, 12.141], [5.348, 8.306, 19.457], [3.78, 3.888, 14.505]]}, "structure_after_r2SCAN": {"cell_angstrom": [10.5, 10.5, 29.0], "elements": "O O O O O Si O Si O O O O Si O Si O Si O Si O O O O Si O Si Si Si O Si O O O Si O Si Si O Si Si O O Si O O Si O Si O O O O O O O Si Si O O O O Si O O O O O O Si O O Si O O O O Hf O Hf Hf Hf Hf O O O O O O O Hf O O O O O O Hf O Hf Hf O O O O O O Hf O O O O Hf O Hf O O O Hf O Hf O O O O Hf O O O O O Hf Hf Hf O O Hf Hf O O Hf O Hf Hf Hf O O O O Ti O O O Ti O O Ti O O Ti O O Ti Yb O Ti O Yb", "tags": "11101000101010011001111111101001000111111101001000110011101000000100001011211122222121222121112122121111212211212121222222112212221211111211211211111111111111111111111", "positions_angstrom": [[4.596, 1.438, 10.622], [2.729, 7.63, 9.883], [6.002, 5.714, 11.368], [7.817, 4.798, 8.064], [1.41, 5.493, 10.336], [1.522, 1.25, 6.313], [5.402, 3.393, 7.807], [4.64, 0.647, 6.444], [6.028, -0.094, 12.661], [2.52, 8.545, 5.493], [4.181, 4.498, 9.866], [1.077, 5.396, 6.794], [4.582, 0.247, 9.522], [9.558, 6.74, 8.025], [8.636, 4.002, 6.907], [9.231, 1.321, 9.44], [2.222, 6.672, 11.062], [3.071, 0.876, 6.199], [10.462, 2.067, 8.666], [2.006, 10.076, 12.862], [1.301, 2.087, 13.342], [7.753, 6.852, 9.893], [2.109, 0.734, 15.38], [0.33, 4.33, 10.554], [7.133, 1.978, 11.329], [1.505, 8.595, 13.318], [2.335, 0.878, 13.769], [1.106, 8.886, 6.21], [8.458, 6.038, 12.352], [4.436, 5.568, 5.812], [0.708, 10.421, 5.75], [0.737, 2.973, 9.784], [4.964, 9.688, 5.81], [10.241, 6.297, 6.605], [1.336, 2.779, 5.707], [6.618, 9.573, 11.377], [4.627, 4.938, 11.344], [8.096, 10.096, 10.992], [5.252, 1.641, 15.673], [8.503, 1.176, 10.912], [3.417, 5.896, 11.907], [9.432, 4.877, 10.0], [2.011, 4.146, 6.34], [9.67, 1.509, 11.98], [1.316, 8.785, 7.837], [4.153, 4.334, 8.291], [3.813, 1.421, 13.283], [5.995, 3.208, 6.282], [0.04, 7.7, 5.827], [4.352, 5.691, 7.432], [0.031, 8.758, 13.937], [3.349, 8.844, 17.034], [7.597, 3.036, 6.177], [9.241, 5.176, 5.938], [3.061, 10.176, 9.433], [10.335, 2.634, 12.925], [7.298, 6.646, 11.437], [9.753, 3.099, 7.648], [6.812, 8.094, 12.056], [5.626, 4.54, 5.418], [3.855, 8.33, 7.732], [4.02, 8.399, 6.102], [4.667, 7.1, 5.366], [5.421, 1.825, 5.678], [1.115, 1.322, 7.858], [5.611, 9.61, 10.11], [2.792, 3.655, 7.693], [5.012, 0.698, 8.028], [2.661, 8.774, 8.754], [3.067, 4.83, 5.298], [4.721, 3.666, 12.345], [8.626, 5.834, 8.993], [4.451, 6.365, 17.36], [6.389, 2.093, 14.605], [1.94, 2.201, 23.147], [10.445, 6.168, 14.616], [9.756, 7.948, 15.527], [3.239, 0.827, 17.879], [7.19, 8.599, 22.72], [1.938, 6.012, 21.625], [0.19, 8.6, 22.723], [0.19, 3.348, 22.722], [7.19, 7.126, 21.332], [9.149, 8.786, 18.775], [0.189, 9.85, 21.138], [9.004, 0.981, 19.436], [0.19, 1.877, 21.333], [5.441, 7.454, 23.146], [0.19, 4.6, 21.14], [7.885, 3.166, 15.621], [8.938, 9.893, 23.094], [2.064, 6.531, 19.43], [0.632, 3.785, 17.704], [9.246, 3.109, 14.022], [8.939, 2.201, 23.146], [5.664, 1.711, 17.266], [3.69, 8.598, 22.724], [7.189, 1.876, 21.332], [4.956, 10.125, 17.743], [5.439, 6.012, 21.624], [7.134, 6.81, 17.694], [1.915, 2.143, 19.696], [0.5, 1.166, 17.644], [3.955, 2.6, 15.539], [1.939, 7.452, 23.149], [2.081, 6.274, 16.231], [5.439, 0.763, 21.622], [8.94, 7.452, 23.148], [5.333, 0.849, 19.525], [1.374, 9.079, 18.846], [3.688, 4.598, 21.141], [0.197, 7.423, 19.06], [7.189, 9.849, 21.136], [3.928, 2.483, 19.212], [3.688, 9.848, 21.139], [7.057, 10.005, 18.121], [1.937, 9.894, 23.097], [1.939, 0.763, 21.623], [0.19, 7.127, 21.333], [8.94, 0.764, 21.621], [5.439, 2.203, 23.147], [5.439, 4.644, 23.099], [8.35, 9.495, 15.79], [8.804, 6.323, 19.581], [7.189, 3.348, 22.723], [3.69, 1.876, 21.334], [5.519, 6.057, 19.604], [3.689, 7.125, 21.336], [7.187, 4.599, 21.139], [1.936, 4.643, 23.099], [7.196, 4.927, 18.888], [8.94, 6.013, 21.624], [7.255, 8.149, 19.148], [-0.162, 6.78, 17.228], [5.853, 3.356, 19.316], [9.165, 10.403, 17.467], [2.08, 2.477, 16.721], [8.939, 4.642, 23.096], [0.246, 9.396, 16.568], [7.123, 1.83, 18.809], [5.44, 9.894, 23.096], [0.003, 2.524, 19.147], [6.265, 6.049, 15.899], [3.69, 3.348, 22.724], [8.541, 3.433, 19.057], [0.199, 4.016, 12.132], [8.278, 1.705, 16.981], [7.092, 4.751, 14.499], [1.844, 9.944, 17.385], [7.975, 7.048, 14.899], [2.673, 8.041, 14.294], [5.179, 10.496, 15.639], [8.805, 5.466, 14.078], [6.781, 4.292, 16.992], [1.368, 7.566, 12.068], [3.494, 7.216, 15.728], [9.227, 4.601, 15.999], [3.286, 3.571, 17.81], [0.518, 5.131, 16.305], [4.45, 5.64, 14.922], [1.599, 3.843, 15.32], [3.985, 6.951, 18.933], [6.612, 9.241, 14.567], [5.462, 7.883, 15.506], [5.396, 1.774, 12.21], [5.158, 8.503, 18.984], [3.39, 4.048, 14.134]]}, "run_times": ["melt and quench of 2 cells with the learned potential PET-MAD, 64 runs (167 atoms): 2,597 to 5,814 s each on 4 vCPUs (AMD EPYC, Intel Xeon).", "r²SCAN relaxation in VASP, 128 runs (167 atoms): 1,083 to 16,173 s each on 16 vCPUs (AMD EPYC, Intel Xeon).", "HSE06 single point in VASP, 4 runs (167 atoms): 1,856 to 2,210 s each on 16 vCPUs (AMD EPYC, Intel Xeon)."]}